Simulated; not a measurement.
{"formula": "Ni6Ir2Ge", "space_group": "P-1", "property": "magnetic ground state among collinear orders", "method": {"name": "r²SCAN", "program": "dft", "known_error": "On metals of V to Ni other than oxides and halides in our tests, it told rightly whether a magnet has a net moment or is an antiferromagnet in 82 of 96, made strong magnets' net moments 14% too large on average, and gave moments to 13 of 22 that have no magnetic order. Its competing phases and elements may have used any of our builds. Put on one zero, their energies agreed within 0.13 meV per atom in nine of ten, but about one magnetic run in fifty ended in another state."}, "notes": ["The moments are spins alone, and a site's is that within a sphere whose radius is about 0.4 of its atom's shortest bond.", "A label such as Ni1 counts that element's sites, in the structure's order.", "The values with spin–orbit coupling rest on a further run, with no atom moved and the spins started along c. All the others leave it out.", "Moments that are too large can reverse the polarisation's sign, as they do in iron.", "In our tests r²SCAN made most magnetic metals' net moments too large, a few by over half. A weak moment can be several times too large, and even a large one may not be real."], "caution": "Some of these results are doubtful; see the notes after them.", "structure": {"cell": {"a": 4.456, "b": 6.231, "c": 7.996, "alpha": 104.14, "beta": 100.08, "gamma": 91.1}, "sites": [["Ni", "2i", 0.0512, 0.3107, 0.4204], ["Ni", "2i", 0.0662, 0.808, 0.916], ["Ni", "2i", 0.1628, 0.4155, 0.7423], ["Ni", "2i", 0.2708, 0.0319, 0.5806], ["Ni", "2i", 0.3828, 0.134, 0.913], ["Ni", "2i", 0.3892, 0.6416, 0.4226], ["Ir", "2i", 0.1715, 0.9234, 0.2542], ["Ir", "2i", 0.2808, 0.5272, 0.0852], ["Ge", "2i", 0.4924, 0.7452, 0.7434]], "relaxed_in": "r²SCAN", "starting_structure": "a calculated one from the Alexandria database"}, "values": {"magnetic_order": "ferromagnetic", "kind_of_order_is_decided_in_this_method": true, "net_moment_μB_per_formula_unit": 3.59, "magnetisation_T": 0.4, "site_moments_μB": {"Ni1": 0.59, "Ni2": 0.46, "Ni3": 0.56, "Ni4": 0.69, "Ni5": 0.51, "Ni6": 0.39, "Ir1": 0.48, "Ir2": 0.19}, "spin_polarisation_at_fermi_level_percent": -33, "with_spin_orbit": {"sizes_of_spin_moments_μB": {"Ni": {"from": 0.36, "to": 0.63}, "Ir": {"from": 0.15, "to": 0.41}}, "net_spin_moment_μB_per_formula_unit": 3.2}, "without_it_on_the_same_k_points": {"sizes_of_spin_moments_μB": {"Ni": {"from": 0.38, "to": 0.69}, "Ir": {"from": 0.19, "to": 0.48}}, "net_spin_moment_μB_per_formula_unit": 3.56}, "list_of_orders": [{"order": "parallel spins", "energy_meV_per_magnetic_atom": 0}, {"order": "spins opposed in none of the Ni1–Ni1 pairs at 2.48 Å, none of the Ni4–Ni4 pairs at 2.50 Å, none of the Ni1–Ni4 pairs at 2.52 Å and all of the Ni5–Ni5 pairs at 2.55 Å (0.3 to 0.7 μB on only 5/6 of the Ni and 0.4 μB on Ir)", "energy_meV_per_magnetic_atom": 5.1}, {"order": "spins opposed in all of the Ni1–Ni1 pairs at 2.48 Å, none of the Ni4–Ni4 pairs at 2.50 Å, none of the Ni1–Ni4 pairs at 2.52 Å and all of the Ni5–Ni5 pairs at 2.55 Å (0.2 to 0.7 μB on only 5/6 of the Ni and 0.3 μB on Ir)", "energy_meV_per_magnetic_atom": 9.5}]}, "ground_state": {"method": "r²SCAN", "program": "dft", "energy_above_hull_meV_per_atom": 62}, "notes_on_the_results": {"notes": ["By their coarse meshes of k-points, the list's energies can be several meV off.", "The polarisation is averaged over about 0.1 eV, and is negative since it favours the minority spin.", "This is the lowest state found from 49 collinear starts. The list's distances and energies, per magnetic atom, are from rougher runs with fewer k-points, on the structure relaxed from parallel spins. With the two compared states relaxed and with the full k-points, the best other state lies 5.3 meV per magnetic atom higher. The list leaves out further states, from +10.8 up. The atoms that count as magnetic here are all of the Ni and half of the Ir."]}}